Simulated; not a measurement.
{"formula": "TlNi2Se2", "space_group": "I4/mmm", "property": "optical response and colour of a metal", "method": {"name": "r²SCAN", "program": "dft", "known_error": "In our tests on 21 metals, its reflectance near 633 nm missed the measured one by 4 percentage points in the median, but by 19 to 28 in copper, TiN and AuAl₂, and in an earlier test by 38 in VN."}, "notes": ["The spectrum is that of independent particles, without local fields or spin–orbit coupling. The free electrons' damping isn't calculated, but taken as 0.1 eV. The transitions between bands are smeared by 0.1 eV, and their lifetimes, which would smooth peaks and dips, are left out.", "A reflectance is a flat surface's at normal incidence, and the colour is that of its mirror reflection in daylight. They and ε are means over polarisations. The film is free-standing and has that mean ε, and the sunlight is AM1.5G. The sphere is far smaller than the wavelength, and a value for a range is a mean over photon energy. The dip is the lowest clear local minimum from 390 to 750 nm, and its place is only rough.", "These are the figures of the magnetic order that is given, and can change much with that order. The plasma energy and colour can be far off if the moments are false.", "The lowest plasmon is taken as the first energy at which ε₁ rises through zero with an ε₂ under 2, or under 5 if that zero is sharp. The strongest peak of energy loss can lie far higher. Over 8 eV ε₁ often grazes zero, so the plasmon can be many eV wide, and another zero could have counted. Its energy hasn't been tested against measurement.", "The remaining notes are on the crystal's structure and ground state.", "r²SCAN can give a metal moments that are too large, or that the real one lacks, and can choose the wrong order."], "caution": "The crystal's structure or ground state is in some doubt; see the notes after the results.", "structure": {"cell": {"a": 3.721, "c": 14.603}, "sites": [["Tl", "2a", 0, 0, 0], ["Ni", "4d", 0, 0.5, 0.25], ["Se", "4e", 0, 0, 0.3517]], "relaxed_in": "r²SCAN", "starting_structure": "a measured one from the Crystallography Open Database"}, "values": {"unscreened_plasma_energy_of_free_electrons_eV": 2.66, "least_unscreened_plasma_energy_over_polarisations_eV": 1.89, "polarisation_of_plasmon_and_onset": "across c", "lowest_plasmon_eV": 8.48, "interband_onset_eV": null, "reflectance_percent": {"450 nm": 35, "550 nm": 37, "633 nm": 31, "650 nm": 32}, "permittivity_at_633_nm": {"ε1": 4.1, "ε2": 7.6}, "dip_in_reflectance": {"wavelength_nm": 620, "reflectance_percent": 31}, "interband_ε2": {"0.5 eV": 27, "0.75 eV": 26, "1 eV": 14, "1.25 eV": 10, "1.5 eV": 10, "2 eV": 7.5, "3 eV": 7.8, "5 eV": 3.8}, "colour_CIELAB": {"L*": 67, "a*": -10, "b*": 1, "C*": 10}, "sunlight_absorbed_by_an_opaque_piece_percent": 58, "daylight_through_a_10_nm_film_percent": 41, "width_of_hyperbolic_range_eV": 0.0, "absorption_of_a_small_sphere_in_water_um2_per_um3": {"400 to 700 nm": 17, "700 to 1350 nm": 10}, "mean_interband_ε2_from_800_to_2500_nm": 17}, "measured": ["The measured plasma energy is about 4.51 eV, in the basal plane, with narrow and broad Drude terms together, at 300 K, by optical reflectance, on a single crystal (Wang et al., arXiv:1507.01690, 2015).", "Measured: plasma energy 4.51 eV (single crystal, in the basal plane, 300 K, reflectance)."], "ground_state": {"method": "r²SCAN", "program": "dft", "energy_above_hull_meV_per_atom": 39, "magnetic_order": "antiferromagnetic"}, "notes_on_the_results": {"notes": ["The free electrons' plasma energy is 2.66 eV (3.0 across c and 1.9 along c). The plasmon is given for light polarised across c, where the crystal conducts best. That polarisation's ε₁ first rises through zero at 1.22 eV, but with an ε₂ of 9.4 that is too damped to count as a plasmon. The lowest zero that is sharp, or has little loss, is the plasmon at 8.48 eV. By axis, the lowest plasmons are: none under 8 eV (a zero at 1.22 eV is too damped) across c and 5.00 eV (a zero at 0.55 eV is too damped) along c.", "Up to 8 eV, the mean ε₂ of the transitions between bands has local peaks of 13 at 2.4 eV, 9.9 at 4.4 eV and 7.8 at 6.7 eV. For light polarised across c, the ε₂ of the transitions between bands is already over 1 at 0.3 eV, the lowest energy that is looked at, so no onset is given. A clear window, in which it stays under 1 just above the plasmon, is looked for only where the plasmon lies under 5 eV.", "At 633 nm, by axis, ε is 4.1 + 9.1i across c and 4.1 + 4.7i along c. Depending on the polarisation, it reflects 35% across c and 23% along c, a contrast of 12 points.", "Between 0.5 and 5 eV, a small sphere of it in water absorbs with its most prominent peak at 4.76 eV, where its cross-section for each volume is 73 μm² per μm³ and ε is −2.9 + 4.6i for the polarisation that absorbs most. The sphere's plasmon needs ε₁ near −3.5 and a small ε₂.", "From 4.40 eV to 4.99 eV, ε₁ is negative for one polarisation and positive for another, and that is the widest of several such stretches. But to count as hyperbolic it has to be larger in size than ε₂ in both, and no such range is 0.05 eV wide. Within that stretch it comes nearest at 4.84 eV, where ε is 1.6 + 3.9i across c and −1.8 + 4.0i along c.", "The remaining notes are on the crystal's structure and ground state.", "Its cell's c ends 9% longer than in the measured structure from which it began, which is beyond the usual error."]}, "run_times": {"this_property": ["r²SCAN single point with independent-particle optics (10 atoms, 512 k-points, 79 empty bands, spin-polarised): 46 min on 16 vCPUs (AMD EPYC)."]}}